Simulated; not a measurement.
{"formula": "MnFeF4", "space_group": "Pnc2", "property": "magnetic ordering temperature, exchange couplings and magnons", "method": {"name": "r²SCAN+U (U = 1.7 eV on Mn and 2.5 eV on Fe) fit to collinear orders' energies, with a classical Monte Carlo", "program": "The DFT code and UppASD 6.0.2", "known_error": "On oxides and fluorides with a U it was mostly too low, and came within a quarter of the measured ordering temperature for 7 of 9 in our first test but only 1 of 11 in a second, where it gave 0.1 to 2 times the measured one, and it was far too high for a ferromagnetic iodide."}, "notes": ["The couplings are from the energies of collinear orders, with the relaxed crystal held. 27 runs were made, in cells of up to 24 atoms. The k-meshes have 32 to 72 points.", "The magnons are from linear spin-wave theory without anisotropy.", "The Curie–Weiss temperature is much rougher than an ordering temperature, and can have the wrong sign where couplings compete.", "A coupling's neighbours are the number of such pairs that an atom of its first site has, on average.", "With a U the couplings and magnons may still be too strong. Classical spins order too low, which can hide that in the temperature.", "The remaining notes are on the crystal's structure and ground state.", "In our tests on five chlorides and bromides, the gap in r²SCAN with a U was up to 1.5 eV too narrow. We have tested no fluoride, whose gap may be several eV too narrow.", "r²SCAN+U can choose the wrong magnetic order, or give one to a crystal that really has none."], "structure": {"cell": {"a": 5.415, "b": 4.881, "c": 5.722}, "sites": [["Mn", "2a", 0, 0, 0], ["Fe", "2b", 0.5, 0, 0.3231], ["F", "4c", 0.1707, 0.222, 0.2804], ["F", "4c", 0.3352, 0.7326, 0.5532]], "relaxed_in": "r²SCAN+U (U = 1.7 eV on Mn and 2.5 eV on Fe)", "starting_structure": "a calculated one from the Alexandria database"}, "values": {"neel_temperature_K": 58, "mean_field_temperature_K": 75, "curie_weiss_temperature_K": -68, "model_keeps_the_order": true, "magnon_bandwidth_meV": 10, "fastest_magnon_speed_km_per_s": 3.0, "mean_spins_with_what_they_induce_μB": {"Mn": 5.0, "Fe": 4.0}, "chief_couplings": [{"pair": "Mn–Fe", "distance_Å": 3.28, "neighbours": 2, "spins": "parallel", "J_meV": 0.54}, {"pair": "Mn–Fe", "distance_Å": 3.78, "neighbours": 2, "spins": "opposed", "J_meV": -2.52}, {"pair": "Mn–Fe", "distance_Å": 3.78, "neighbours": 2, "spins": "opposed", "J_meV": -2.02}, {"pair": "Mn–Fe", "distance_Å": 5.88, "neighbours": 2, "spins": "parallel", "J_meV": -0.08}, {"pair": "Mn–Fe", "distance_Å": 5.96, "neighbours": 4, "spins": "opposed", "J_meV": 0.03}, {"pair": "Mn–Mn", "distance_Å": 3.76, "neighbours": 4, "spins": "opposed", "J_meV": -2.32}, {"pair": "Mn–Mn", "distance_Å": 4.88, "neighbours": 2, "spins": "parallel", "J_meV": -0.08}, {"pair": "Mn–Mn", "distance_Å": 5.42, "neighbours": 2, "spins": "parallel", "J_meV": 0.05}, {"pair": "Mn–Mn", "distance_Å": 6.59, "neighbours": 4, "spins": "opposed", "J_meV": -0.02}, {"pair": "Fe–Fe", "distance_Å": 3.76, "neighbours": 4, "spins": "opposed", "J_meV": -2.52}, {"pair": "Fe–Fe", "distance_Å": 5.42, "neighbours": 2, "spins": "parallel", "J_meV": 0.07}, {"pair": "Fe–Fe", "distance_Å": 5.72, "neighbours": 2, "spins": "parallel", "J_meV": -0.13}]}, "ground_state": {"method": "r²SCAN+U", "program": "dft", "energy_above_hull_meV_per_atom": 16, "magnetic_order": "antiferromagnetic"}, "notes_on_the_results": {"notes": ["They are fitted to E = −Σ J e·e over pairs of unit vectors, so a positive J favours parallel spins. There are 16 couplings, out to 6.6 Å, which take in those of longer bonds. Of the couplings, 3 are too small to tell from none, and taken as none. The fit has no separate term for 4 bonds within that reach, the shortest at 5.88 Å, so their couplings are either missing or taken in by others. The fit misses the energies by 0.02 meV per spin, where those energies span 19 meV per spin.", "All of one atom's couplings add up to: Mn +19.2, Fe +19.8 meV. In such a sum each counts as positive where it favours this order. In the model, parallel spins lie 19 meV per spin above this order, with the structure held.", "In the model this order is stable against every small turn, so no spiral, canting or other order lies lower.", "With the same couplings, quantum spins that all had one S would have mean-field and Curie–Weiss temperatures (S + 1)/S times as large as these classical ones. But the model's moments differ in size, and if the real spins do too, no such factor holds.", "The remaining notes are on the crystal's structure and ground state.", "Another structure of this formula, one built by analogy with a form of MgMnF₄, in space group P2_1/c, lies 15 meV per atom below the crystal."]}, "run_times": {"this_property": ["r²SCAN+U single point, 21 runs (spin-polarised): from 17 s (12 atoms, 72 k-points) to 56 s (24 atoms, 36 k-points) on 4 vCPUs (AMD EPYC), summing to 12 min.", "r²SCAN+U single point, 6 runs (24 atoms, spin-polarised): from 14 s (36 k-points) to 40 s (32 k-points) on 16 vCPUs (AMD EPYC), summing to 2.5 min.", "UppASD, classical Heisenberg Monte Carlo temperature scan with the model's ground state and spin waves (4 spins and 44 couplings per cell, supercells of some thousands of spins): 23 s on 16 vCPUs (AMD EPYC).", "Together these used 95 vCPU-minutes."]}}